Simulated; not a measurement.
{"title": "The residual resistivity of W (bcc) with I on sites of W, 6.0 for each 100 of all its sites", "composition, at.%": {"W": 94.0, "I": 6.0}, "the perfect crystal": "W (bcc), Im-3m (229)", "series": ["The residual resistivity of W (bcc) with I on sites of W", "The residual resistivity of W (bcc) with defects, about 6 for each 100 of all the crystal's sites", "The residual resistivity of metals with I on sites of the host, about 6 for each 100 of all the crystal's sites"], "method": "The Kubo–Greenwood formula, summed by our own script on the levels and velocities of plane-wave PAW DFT in VASP 6.6.1, in r²SCAN, PBEsol and LDA, all on structures that PBEsol relaxed at 400 eV on 2×2×2 k-points. Each method has one self-consistent run on each cell, on 8 other inequivalent k-points, at 400 eV, with a Gaussian smearing of 0.1 eV and the PBE PAW datasets I and W. The runs have no spin, and no moments were tried. A periodic cell conducts perfectly by itself, so each one's conductivity, as a mean over directions, was summed with an added scattering rate η of 0.1 to 0.5 eV (a Lorentzian's half width), and fitted to 1/(ρ + aη) + cη. The result is the cells' mean ρ, and the extrapolation is our own. The atoms are at rest, so it leaves out phonons, as well as grain boundaries, surfaces, spin–orbit coupling and localisation beyond the cell.", "structures found by": "Three supercells of different shapes each had 200 W sites. In each, 12 random W atoms were replaced by I. Each cell was shaken and relaxed on the learned potential PET-MAD, and PBEsol then relaxed its atoms and its cell. The disorder is frozen in, and wasn't annealed. We didn't calculate whether the crystal would hold so much, or would hold it in this form, so a real film may instead have other defects, clusters or a second phase.", "our tests": "We compared about 680 of our results with about 3 defects for each 100 sites, in PBEsol, with the dilute limit by another method and program, which they needn't match exactly. In hosts with ample carriers, about 530 defects with no spin gave a median of 0.99 times that limit, with four fifths between 0.78 and 1.22 times, and all between 0.3 and 2.5. Another 70 weak scatterers, whose limit is under 5 µΩ·cm, gave 0.8 to 2.3 times, and 34 that were run with spin 0.2 to 1.9. In semimetals and other hosts with few carriers, 46 gave 0.1 to 3.3 times. That leaves out the cases that we call unresolved and ten whose guests lay in another place, and no larger amount was compared. The functionals share these errors, so their spread is no bound on them.", "lab check": "This method narrowly passed its lab check on crystals. r²SCAN (or PBEsol, for three with moments) was off by a factor of 1.32 on average, where our limit for passing is 1.35, against the measured residual resistivities of 21 crystals with 2 to 26% of vacancies or solutes. It gave 0.6 to 1.3 times the measured value, but 3.5 times for one nitride whose perfect crystal is unstable. It put in the right order all ten pairs that differ only in amount, and whose measured values differ by over 20%. None had interstitials or exchanged atoms, and none was of NiAl, TiN, Ru, Mo, Rh or Ir.", "doubts": ["Spin–orbit coupling, which these values lack, raised the resistivity of a lone defect of their sort by 60% in our other runs."], "results": {"r²SCAN": {"the residual resistivity, in µΩ·cm": 60.6, "the same from each cell alone, µΩ·cm": [56.0, 59.3, 66.6], "the same from η of 0.2 to 0.6 eV, µΩ·cm": 63.5, "the same for the perfect crystal, which should give zero, µΩ·cm": 0.1, "states at the Fermi level, per eV and atom": 0.45, "the perfect crystal's states there": 0.4}, "PBEsol": {"the residual resistivity, in µΩ·cm": 59.1, "the same from each cell alone, µΩ·cm": [54.9, 60.5, 61.7], "the same from η of 0.2 to 0.6 eV, µΩ·cm": 61.9, "the same for the perfect crystal, which should give zero, µΩ·cm": 0.1, "states at the Fermi level, per eV and atom": 0.48, "the perfect crystal's states there": 0.44}, "LDA": {"the residual resistivity, in µΩ·cm": 58.0, "the same from each cell alone, µΩ·cm": [54.4, 58.8, 60.7], "the same from η of 0.2 to 0.6 eV, µΩ·cm": 60.7, "the same for the perfect crystal, which should give zero, µΩ·cm": 0.1, "states at the Fermi level, per eV and atom": 0.49, "the perfect crystal's states there": 0.45}}, "the methods' range, as % of their mean": 4, "the resistivity over the number of defects for each 100 of all the sites, µΩ·cm": {"r²SCAN": 10, "PBEsol": 9.8, "LDA": 9.7}, "each element's rough share of the states at the Fermi level within the atoms' spheres, in r²SCAN, %": {"W": 97, "I": 3}, "the relaxed cells, in PBEsol": {"density, g/cm³": 18.9, "the perfect crystal's density, g/cm³": 19.7, "swelling over the perfect crystal with as many sites, % by volume (unsure by 0.5 points or more)": 2.0, "the largest principal strain of any cell against the perfect crystal, at equal volumes, % (unsure by up to 2 points)": 0.1, "rms move of the atoms from their sites, Å": 0.06, "shortest and typical distance from an atom of the first element to the nearest of the second, Å": {"I–I": [3.03, 3.37], "I–W": [2.58, 2.71], "W–W": [2.62, 2.69]}}, "the first cell": {"vectors, Å": [[-3.163, -6.325, -12.658], [3.162, -12.65, 6.329], [-14.234, -1.582, 4.748]], "atoms, Å": [["I", -4.77, -17.41, -4.74], ["I", -7.92, -17.39, 1.58], ["I", -1.7, -14.33, -1.7], ["I", 0.07, -12.62, 0.07], ["I", -9.49, -9.51, -0.01], ["I", -9.46, -6.32, 0.01], ["I", -9.47, -12.66, 6.33], ["I", -1.58, -4.75, -1.61], ["I", 0.02, -9.47, 3.18], ["I", -4.75, -7.89, 4.77], ["I", -1.61, -4.75, 1.62], ["I", -11.07, -4.7, 4.74], ["W", -9.5, -18.97, -3.17], ["W", -7.95, -17.4, -4.74], ["W", -6.33, -15.81, -6.32], ["W", -6.35, -19.0, -3.14], ["W", -3.13, -15.8, -6.28], ["W", -1.55, -14.21, -7.88], ["W", -1.51, -17.4, -4.74], ["W", -14.23, -14.22, -4.73], ["W", -12.64, -12.68, -6.29], ["W", -14.22, -17.38, -1.58], ["W", -12.64, -15.8, -3.15], ["W", -11.07, -14.21, -4.73], ["W", -9.5, -12.63, -6.3], ["W", -7.9, -11.01, -7.9], ["W", -6.35, -9.47, -9.47], ["W", -4.75, -7.85, -11.07], ["W", -12.66, -18.96, 0.0], ["W", -11.07, -17.39, -1.57], ["W", -9.5, -15.81, -3.16], ["W", -7.92, -14.23, -4.69], ["W", -6.31, -12.62, -6.3], ["W", -4.74, -11.04, -7.83], ["W", -3.15, -9.47, -9.46], ["W", -7.91, -17.4, -1.63], ["W", -6.36, -15.79, -3.15], ["W", -4.75, -14.17, -4.74], ["W", -3.15, -12.63, -6.33], ["W", -1.57, -11.06, -7.89], ["W", -4.75, -17.41, -1.52], ["W", -3.19, -15.83, -3.19], ["W", -1.57, -14.21, -4.81], ["W", 0.04, -15.85, -3.19], ["W", -15.84, -9.45, -6.29], ["W", -14.22, -7.86, -7.89], ["W", -14.22, -11.07, -4.69], ["W", -12.62, -9.48, -6.3], ["W", -11.06, -7.9, -7.91], ["W", -14.22, -14.22, -1.59], ["W", -12.65, -12.65, -3.15], ["W", -11.06, -11.08, -4.76], ["W", -9.48, -9.49, -6.33], ["W", -7.91, -7.9, -7.9], ["W", -6.3, -6.35, -9.45], ["W", -12.65, -15.81, -0.01], ["W", -11.07, -14.25, -1.59], ["W", -9.49, -12.65, -3.15], ["W", -7.9, -11.06, -4.74], ["W", -6.33, -9.47, -6.32], ["W", -4.75, -7.9, -7.91], ["W", -3.14, -6.34, -9.49], ["W", -11.11, -17.39, 1.58], ["W", -9.51, -15.79, -0.03], ["W", -7.9, -14.24, -1.59], ["W", -6.35, -12.63, -3.16], ["W", -4.75, -11.07, -4.75], ["W", -3.16, -9.48, -6.31], ["W", -1.59, -7.91, -7.9], ["W", -6.32, -15.79, -0.01], ["W", -4.81, -14.23, -1.57], ["W", -3.21, -12.61, -3.2], ["W", -1.59, -11.05, -4.76], ["W", -3.19, -15.85, 0.04], ["W", 0.02, -12.62, -3.24], ["W", 0.01, -15.88, 0.0], ["W", -14.23, -7.9, -4.74], ["W", -12.67, -6.34, -6.35], ["W", -14.24, -11.07, -1.59], ["W", -12.66, -9.49, -3.15], ["W", -11.08, -7.97, -4.78], ["W", -9.47, -6.36, -6.34], ["W", -12.66, -12.66, -0.01], ["W", -11.09, -11.11, -1.61], ["W", -9.49, -9.51, -3.22], ["W", -7.9, -7.91, -4.77], ["W", -6.31, -6.35, -6.31], ["W", -4.74, -4.8, -7.91], ["W", -12.57, -15.83, 3.14], ["W", -11.06, -14.24, 1.57], ["W", -9.5, -12.71, -0.01], ["W", -7.89, -11.1, -1.6], ["W", -6.32, -9.49, -3.18], ["W", -4.75, -7.91, -4.75], ["W", -3.16, -6.34, -6.34], ["W", -9.5, -15.81, 3.18], ["W", -7.9, -14.19, 1.57], ["W", -6.34, -12.64, -0.01], ["W", -4.76, -11.06, -1.6], ["W", -3.16, -9.48, -3.17], ["W", -1.59, -7.9, -4.76], ["W", -6.3, -15.79, 3.18], ["W", -4.76, -14.23, 1.6], ["W", -3.25, -12.63, 0.02], ["W", -1.61, -11.0, -1.62], ["W", -14.23, -11.07, 1.57], ["W", -1.61, -14.26, 1.66], ["W", 1.62, -14.27, 1.62], ["W", -15.81, -6.35, -3.17], ["W", -14.25, -7.91, -1.6], ["W", -12.67, -6.36, -3.15], ["W", -12.71, -9.5, 0.0], ["W", -11.14, -7.91, -1.66], ["W", -9.47, -6.34, -3.2], ["W", -7.85, -4.74, -4.76], ["W", -12.62, -12.63, 3.12], ["W", -11.09, -11.11, 1.58], ["W", -7.84, -7.91, -1.67], ["W", -6.32, -6.33, -3.17], ["W", -4.74, -4.76, -4.75], ["W", -11.02, -14.26, 4.72], ["W", -9.48, -12.64, 3.11], ["W", -7.88, -11.09, 1.59], ["W", -6.29, -9.5, -0.02], ["W", -4.74, -7.91, -1.6], ["W", -3.19, -6.35, -3.2], ["W", -1.59, -4.75, -4.83], ["W", -9.49, -15.86, 6.34], ["W", -7.88, -14.24, 4.71], ["W", -6.33, -12.65, 3.16], ["W", -4.76, -11.08, 1.57], ["W", -3.18, -9.5, -0.01], ["W", -1.59, -7.94, -1.6], ["W", -4.73, -14.22, 4.75], ["W", -3.18, -12.66, 3.16], ["W", -1.64, -11.05, 1.6], ["W", -0.01, -9.45, -0.08], ["W", -1.6, -14.25, 4.77], ["W", -0.02, -12.72, 3.23], ["W", 1.55, -11.05, 1.59], ["W", -14.22, -4.75, -1.6], ["W", -14.24, -7.93, 1.56], ["W", -12.72, -6.33, -0.01], ["W", -11.08, -4.73, -1.54], ["W", -12.65, -9.49, 3.16], ["W", -11.12, -7.92, 1.65], ["W", -7.89, -4.71, -1.6], ["W", -6.32, -3.16, -3.16], ["W", -11.09, -11.06, 4.73], ["W", -9.5, -9.51, 3.21], ["W", -7.84, -7.91, 1.67], ["W", -6.31, -6.32, -0.02], ["W", -4.79, -4.74, -1.59], ["W", -3.18, -3.16, -3.18], ["W", -11.09, -14.25, 7.93], ["W", -7.88, -11.05, 4.73], ["W", -6.35, -9.51, 3.16], ["W", -4.74, -7.91, 1.53], ["W", -3.23, -6.4, -0.01], ["W", -7.89, -14.24, 7.95], ["W", -6.29, -12.66, 6.33], ["W", -4.75, -11.13, 4.74], ["W", -3.21, -9.51, 3.14], ["W", -1.6, -7.93, 1.56], ["W", 0.07, -6.39, 0.0], ["W", -3.19, -12.68, 6.3], ["W", -1.61, -11.09, 4.73], ["W", 0.01, -12.64, 6.32], ["W", 1.61, -11.09, 4.78], ["W", -14.23, -4.74, 1.56], ["W", -12.61, -6.36, 3.15], ["W", -11.07, -4.73, 1.53], ["W", -9.49, -3.09, 0.0], ["W", -12.62, -9.47, 6.32], ["W", -11.05, -7.96, 4.77], ["W", -9.48, -6.33, 3.2], ["W", -7.89, -4.73, 1.61], ["W", -6.35, -3.16, 0.0], ["W", -11.01, -11.05, 7.95], ["W", -9.49, -9.45, 6.34], ["W", -7.95, -7.9, 4.77], ["W", -6.34, -6.3, 3.14], ["W", -4.8, -4.73, 1.58], ["W", -3.23, -3.11, 0.0], ["W", -1.59, -1.53, -1.57], ["W", -9.48, -12.65, 9.56], ["W", -7.88, -11.03, 7.94], ["W", -6.36, -9.51, 6.37], ["W", -3.17, -6.32, 3.17], ["W", 0.02, -3.08, 0.0], ["W", -1.54, -7.88, 4.77], ["W", 0.03, -6.27, 3.18], ["W", -12.69, -3.14, 3.14], ["W", -12.61, -6.32, 6.36], ["W", -9.46, -3.12, 3.14], ["W", -7.9, -1.58, 1.59], ["W", -7.85, -4.74, 4.76], ["W", -6.34, -3.16, 3.17], ["W", -4.75, -1.63, 1.59], ["W", -14.21, -20.53, -1.57]]}, "run_times": ["relaxations with the learned potential PET-MAD, and not DFT, 4 runs (200 atoms): 24 to 35 s each on 4 vCPUs (AMD EPYC).", "PBEsol relaxation, in VASP, 4 runs (200 atoms): 775 to 3,308 s each on 32 vCPUs (AMD EPYC).", "r²SCAN single point with optical matrix elements, in VASP, 6 runs (200 atoms): 2,029 to 6,200 s each on 32 vCPUs (AMD EPYC, Intel Xeon).", "PBEsol single point with optical matrix elements, in VASP, 6 runs (200 atoms): 1,462 to 9,162 s each on 32 vCPUs (AMD EPYC, Intel Xeon).", "LDA single point with optical matrix elements, in VASP, 6 runs (200 atoms): 1,051 to 8,407 s each on 32 vCPUs (AMD EPYC, Intel Xeon)."]}